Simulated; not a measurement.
{"formula": "Cs2SO4", "space_group": "Pnma", "property": "the optical frequencies, with the atoms that move in each", "method": {"name": "lattice dynamics at Γ, starting from the crystal as relaxed in vdW-DF2", "program": "VASP 6.6.1", "run_in": "vdW-DF2", "as_run": ["VASP calculated the vibrations at Γ from displacements in vdW-DF2, for the relaxed crystal."], "in_general": "The harmonic frequencies at the zone centre of the primitive cell are calculated in the ground state's own method and magnetic order, for a metal or an insulator. They leave out the longitudinal shift, anharmonicity and the rest of the zone, so they can't show that a crystal is stable. Against 15 or more crystals' measurements, r²SCAN's and HSE06's highest frequency was typically 2 or 3% off, more if soft. Our DFT code gives the force constants, or VASP the forces on displaced atoms, from which our own scripts take them. The scripts impose the crystal's symmetry and the acoustic sum rule, and find the modes."}, "notes": ["VASP calculated the vibrations at Γ from displacements in vdW-DF2, for the relaxed crystal."], "structure": {"cell": {"a": 8.367, "b": 6.388, "c": 11.183}, "sites": [["Cs", "4c", 0.011, 0.25, 0.2018], ["Cs", "4c", 0.3242, 0.25, 0.9096], ["S", "4c", 0.2608, 0.25, 0.5829], ["O", "4c", 0.2034, 0.25, 0.454], ["O", "4c", 0.4411, 0.25, 0.5876], ["O", "8d", 0.1968, 0.0563, 0.6451]], "relaxed_in": "vdW-DF2", "starting_structure": "a measured one from the Crystallography Open Database"}, "values": {"lowest_optical_vibration_at_Γ_in_cm⁻¹": 38, "highest_vibration_at_Γ_without_the_longitudinal_shift_in_cm⁻¹": 1014}, "notes_on_the_results": {"notes": ["Optical vibrations at Γ in cm⁻¹, each with the element that has the largest share of its kinetic energy: 38 (77% Cs), 44 (84% Cs), 47 (74% Cs), 50 (88% Cs), 50 (94% Cs), 51 (99% Cs), 54 (89% Cs), 56 (78% Cs), 58 (98% Cs), 58 (76% Cs), 59 (96% Cs), 59 (98% Cs), 61 (86% Cs), 63 (93% Cs), 64 (99% Cs), 69 (94% Cs), 70 (94% Cs), 72 (85% Cs), 72 (93% Cs), 80 (81% Cs), 81 (72% O), 83 (76% O), 85 (84% Cs), 93 (67% O), 96 (82% O), 96 (78% O), 96 (82% O), 102 (76% O), 102 (92% O), 104 (95% O), 104 (56% O), 105 (95% O), 106 (85% O), 108 (50% O), 108 (58% O), 111 (95% O), 115 (71% O), 115 (61% O), 117 (60% O), 117 (74% O), 118 (66% O), 119 (70% O), 122 (82% O), 125 (65% O), 133 (66% O), 407 (100% O), 409 (100% O), 410 (100% O), 412 (100% O), 412 (100% O), 413 (100% O), 414 (100% O), 414 (100% O), 557 (79% O), 559 (79% O), 560 (81% O), 562 (79% O), 562 (79% O), 562 (79% O), 563 (79% O), 563 (79% O), 565 (81% O), 565 (79% O), 567 (80% O), 572 (82% O), 856 (100% O), 856 (100% O), 856 (100% O), 857 (100% O), 958 (53% O), 965 (53% O), 965 (53% O), 965 (53% O), 965 (53% O), 967 (53% O), 968 (53% O), 981 (54% O), 993 (54% O), 997 (53% O), 1012 (53% O), 1014 (53% O). In a polar crystal these are the transverse frequencies.", "Each element's frequency in cm⁻¹, if one of its atoms moved in every primitive cell, all in step, with the other atoms held, as a root mean square over sites and directions: Cs 67, S 720 and O 533. The root mean square of all the frequencies at Γ, with the three acoustic ones as zero, is 487 cm⁻¹."]}, "run_times": {"this_calculation": ["VASP, vdW-DF2 forces in one displaced cell for Γ phonons, 26 runs (28 atoms, 18 k-points): 4.2 to 23 min each on 16 vCPUs, summing to 2.6 h."]}}